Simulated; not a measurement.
{"formula": "Gd3Ga5O12", "space_group": "Ia-3d", "property": "relaxed structure and ground state", "method": {"name": "LDA", "program": "dft", "in_general": "The crystal is relaxed with density functional theory in a plane-wave PAW code, using LDA, the local density approximation, with spin. DFT starts from a learned potential's guess (PET-MAD or PET-OMat) where that lies near the starting structure, and from the starting structure too where the guess goes far. A few collinear magnetic orders are tried wherever a moment survives, and the relaxation keeps the starting symmetry unless such an order lowers it. All this is at 0 K, for perfectly ordered crystals, without zero-point energy, spin–orbit coupling, a Hubbard U or long-range dispersion forces.", "caveats": ["Its PAW files were made for PBE, and in tests two programs' LDA formation energies typically differed by 0.01 eV per atom, and by 0.02 in oxides."]}, "values": {"volume_Å3_per_atom": 11.41, "density_g_per_cm3": 7.37, "formation_energy_eV_per_atom": -2.857, "band_gap_eV": 3.42, "least_direct_gap_eV": 3.44, "magnetic_order": "antiferromagnetic", "net_spin_moment_μB_per_formula_unit": 0.0, "largest_atomic_spin_moment_μB": 6.8}, "structure": {"cell": {"a": 12.22}, "sites": [["Gd", "24c", 0.125, 0, 0.25], ["Ga", "16a", 0, 0, 0], ["Ga", "24d", 0.375, 0, 0.25], ["O", "96h", 0.0283, 0.0552, 0.6493]], "relaxed_in": "LDA", "starting_structure": "a measured one from the Crystallography Open Database", "before_relaxation": {"space_group": "Ia-3d", "cell": {"a": 12.383}, "sites": [["Gd", "24c", 0.125, 0, 0.25], ["Ga", "16a", 0, 0, 0], ["Ga", "24d", 0.375, 0, 0.25], ["O", "96h", 0.0289, 0.0542, 0.6494]]}}, "measured": ["Measured at an unlisted temperature: a = 12.383 Å (Sawada, Journal of Solid State Chemistry, 1997; COD 9013458). The relaxed volume is 3.9% smaller. In the measured cell, the relaxed fractional coordinates put every atom within 0.02 Å of its measured place."], "notes_on_the_results": {"notes": ["Relaxed Gd₃Ga₅O₁₂: space group Ia-3d, 80 atoms in the primitive cell, 11.41 Å³ per atom, 7.37 g/cm³", "Neighbours: Gd has 8 O (4 at 2.34 and 4 at 2.42 Å). Ga1 has 6 O at 1.98 Å [GaO₆ octahedron, angles 85 to 95°]. Ga2 has 4 O at 1.83 Å [GaO₄ tetrahedron, angles 100 to 114°]. O has 2 Ga at 1.83 and 1.98 Å (127° apart) and 2 Gd at 2.34 and 2.42 Å. The shortest Gd–Ga distance is 3.06 Å, Ga–Ga 3.42 Å and Gd–Gd 3.74 Å.", "Formation energy: −2.857 eV per atom, from hcp Gd (space group P6_3/mmc, antiferromagnetic in LDA, unlike the real metal), α-Ga (space group Cmce) and O₂ molecules.", "Magnetism: undecided, since the lowest states are too close to rank with confidence. One has a net moment of 7.0 μB per formula unit, and the results here are for another, which is antiferromagnetic, with no net moment. Spins are opposed in 2/3 of the Gd–Gd pairs at 3.74 Å. The moments within atomic spheres, whose radii are about 0.4 of each atom's shortest bond and so grow with it, are Gd ±6.80 μB.", "This is the lowest state found from 22 collinear starts. On the structure relaxed from parallel spins, rougher runs with fewer k-points give the states these energies in meV per Gd, by the share of Gd–Gd pairs that are opposed: this order (2/3 at 3.74 Å, 1/3 at 5.72 Å and 2/3 at 6.11 Å), −1.3; 2/3 at 3.74 Å, 1/3 at 5.72 Å and all at 6.11 Å, −1.3; 2/3 at 3.74 Å, 5/12 at 5.72 Å and 2/3 at 6.11 Å, −1.3; 2/3 at 3.74 Å, 2/3 at 5.72 Å and none at 6.11 Å, −1.3; parallel, 0. With the full k-points, and relaxed only where that promised a gain, this state lies 1.3 meV per Gd below parallel spins. Relaxing this order promised next to no gain, so its structure is the one to which the parallel start relaxed. The gap depends on the order: in LDA and on the same k-points, the other state, with a net moment of 7.0 μB per formula unit, has a gap that is 0.08 eV narrower. In the rougher runs, an opposed order at −1.3 meV per Gd has a gap in LDA that is 0.13 eV wider than parallel spins'. The list leaves out further states, from −1.3 up.", "Band gap (LDA): 3.42 eV, indirect, from P to Γ. The least direct gap is 3.44 eV, at Γ."]}, "run_times": {"this_calculation": ["The learned potential PET-OMat, first guess at the structure, which DFT may not use (80 atoms): 6 s on 4 vCPUs (AMD EPYC).", "LDA single point, 20 runs (spin-polarised): from 24 s (80 atoms, 2×2×2 k-mesh, light settings) to 7.4 min (80 atoms, 4×4×4 k-mesh) on 16 vCPUs, summing to 43 min.", "LDA single point, 8 runs (80 atoms, 2×2×2 k-mesh, spin-polarised, light settings): 99 s to 3.1 min each on 4 vCPUs, summing to 20 min.", "LDA relaxation (80 atoms, 3×3×3 k-mesh, spin-polarised, 5 steps): 5.1 min on 16 vCPUs (Intel Xeon).", "LDA single point with band energies, 2 runs (80 atoms, 4×4×4 k-mesh, spin-polarised): 6.7 min (bands at 13 k-points) and 7.3 min (bands at 14 k-points) on 16 vCPUs (AMD EPYC).", "Together these used 18 vCPU-hours."]}}